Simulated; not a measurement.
{"material": "Pm-3m RuAl(110) on P6/mmm CoSn(10-10)", "family": "joints between two conductors", "design": {"substrate": "CoSn", "film": "RuAl", "fit": 1}, "method": "One abrupt interface between two stoichiometric slabs in vacuum, at 0 K, with the film strained to the substrate. Indices are on the axes of each space group's standard setting. Each crystal was relaxed beforehand in r²SCAN+rVV10 in VASP. The learned potential PET-MAD ranked its faces and endings, and with D3 chose the arrangement, and but for magnetic metals and some other magnets set the film's thinning and inner displacements and each slab's far face, which DFT holds as they are. r²SCAN+rVV10 in our DFT code (PAW, 480 eV, dipole correction) relaxed up to 6 Å on each side of the interface, and the same atoms of each slab alone, for up to three pairs of endings. The values are those of the pair with the highest work of separation less the cost of its two cuts, which is the potential's less what the bare slabs gain in DFT.", "check_against_measurements": {"summary": "The works were compared with published values for 30 pairs. The 6 pairs of solid elements, whose values rest on estimated surface energies, were 0.27 J/m² off (root mean square), but the 24 of a metal on a carbide, nitride or boride, mostly measured as liquid drops and then raised by 28% (the median by which the solid metals' calculated surface energies exceed their liquids' measured surface tensions), were 1.3 J/m² too high on average, and their differences hardly beat predicting none (1.15 against 1.26 J/m²). The work functions of 41 faces, nearly all of elements, were 0.31 eV off, and 0.11 eV too low on average. Works between other compounds, and the distance, are unchecked. About a fifth of the library was added after this comparison: most of its magnets, ordered alloys and semimetals, every crystal of over 24 atoms, and those with Pr, Nd or a noble gas.", "properties": {"work of separation": {"bar": "missed, with an error in a change of 1.18 J/m², against a bar of 0.45 and 1.44 for predicting no change", "least_change_taken_as_resolved": "1.45 J/m²"}, "contact potential": {"bar": "missed, with an error in a change of 0.41 eV, against a bar of 0.30 and 0.82 for predicting no change", "least_change_taken_as_resolved": "0.45 eV"}}}, "warnings": ["CoSn is taken to have no magnetic order, and so has no spin here, whether or not r²SCAN would give it a moment.", "Nothing tests how far the two crystals would react in time, or whether this interface could be grown. Other faces, endings or oxygen contents can give very different values."], "substrate": {"formula": "CoSn", "space_group": "P6/mmm", "lattice_lengths_A": [5.231, 5.231, 4.174], "face": "(10-10)", "cells_in_the_ending": 1, "outer_planes_before_relaxing": "CoSn, Sn at 1.5 Å, Co₂ at 2.3 Å", "on_the_relaxed_bare_face": "each element's outermost atom lies at a depth of 0.0 Å for Co and 0.0 Å for Sn", "bare_work_function_eV": 4.37}, "film": {"formula": "RuAl", "space_group": "Pm-3m", "lattice_lengths_A": [2.979, 2.979, 2.979], "face": "(110)", "cells_in_the_ending": 1, "outer_planes_before_relaxing": "RuAl, RuAl at 2.1 Å", "on_the_relaxed_bare_face": "each element's outermost atom lies at a depth of 0.0 Å for Ru and 0.0 Å for Al", "note": "The lattice lengths are the unstrained crystal's, and the bare levels the strained film's.", "bare_work_function_eV": 4.85}, "fit": "7 cells of RuAl(110) on 4 of CoSn(10-10), with [1-10] along [0001], in 87.3 Å² and 156 atoms; the film is strained by +0.4% and −0.9% in the plane and +0.3% along its normal", "values": {"work_of_separation_J_per_m2": 3.37, "shortest_distance_across_A": 2.25, "contact_potential_eV": 0.48}, "standard_errors": {}, "definitions": {"work_of_separation_J_per_m2": "The energy to part the interface into two relaxed slabs, with the film still strained.", "shortest_distance_across_A": "The shortest distance between an atom of the substrate and one of the film.", "contact_potential_eV": "The film's work function less the substrate's, on the bare faces that join."}, "search": ["the learned potential PET-MAD, with D3's dispersion, relaxed 32 placings of 2 pairs of endings, and has a work of separation of 3.53 J/m² for this one", "CoSn ends, before relaxing and in one cell of its face, in CoSn, Sn at 1.5 Å, Co₂ at 2.3 Å", "RuAl ends, before relaxing and in one cell of its face, in RuAl, RuAl at 2.1 Å"], "other_endings": ["in the same DFT with CoSn ending in Sn, Co₂ at 0.8 Å, Sn at 1.5 Å, which ranks 0.59 J/m² behind: contact potential +0.53 eV and work of separation 2.76 J/m², with a bare work function of 4.32 eV for CoSn and Al–Co nearest across (its joined cell's furthest atom, of Sn, moved 0.54 Å)"], "bonding": "shortest distance across 2.25 Å (Ru–Co, the film's atom first); contacts within 1.17 times their covalent radii and 0.7 Å of both atoms' shortest: Ru–Co 6.9 per nm² at 2.25–2.70 Å, Ru–Sn 6.9 per nm² at 2.50–2.89 Å, Al–Co 4.6 per nm² at 2.82–2.84 Å", "structure": {"cell_A": [[4.174, 0.0, 0.0], [0.0, 20.924, 0.0], [0.0, 0.0, 38.4]], "symbols": "Sn Co Co Sn Co Sn Sn Co Co Sn Co Sn Sn Co Co Sn Co Sn Sn Co Co Sn Co Sn Sn Co Co Sn Co Sn Sn Co Co Sn Co Sn Sn Co Co Sn Co Sn Sn Co Co Sn Co Sn Sn Co Co Sn Co Sn Sn Co Co Sn Co Sn Sn Co Co Sn Co Sn Sn Co Co Sn Co Sn Ru Al Ru Al Ru Al Ru Al Ru Al Ru Al Ru Al Ru Al Ru Al Ru Al Ru Al Ru Al Ru Al Ru Al Ru Al Ru Al Ru Al Ru Al Ru Al Ru Al Ru Al Ru Al Ru Al Ru Al Ru Al Ru Al Ru Al Ru Al Ru Al Ru Al Ru Al Ru Al Ru Al Ru Al Ru Al Ru Al Ru Al Ru Al Ru Al Ru Al Ru Al Ru Al", "substrate_atoms": 72, "positions_from_the_learned_potential_A": [[2.08, 20.92, 6.8], [4.17, 1.23, 7.73], [4.17, 4.0, 7.73], [2.08, 2.61, 8.23], [4.17, 2.62, 9.84], [0.01, 5.23, 9.93], [2.09, 2.62, 11.34], [0.0, 3.92, 12.13], [0.0, 1.31, 12.13], [2.09, 5.23, 12.89], [0.0, 5.21, 14.36], [0.01, 2.6, 14.4], [2.09, 0.01, 15.98], [0.0, 1.37, 16.73], [0.0, 3.93, 16.61], [2.09, 2.68, 17.6], [0.0, 2.85, 19.03], [0.01, 0.09, 18.89], [2.08, 5.23, 6.8], [4.17, 6.46, 7.73], [4.17, 9.23, 7.73], [2.08, 7.85, 8.23], [4.17, 7.85, 9.84], [0.01, 10.46, 9.93], [2.09, 7.85, 11.34], [0.0, 9.15, 12.13], [0.0, 6.54, 12.13], [2.09, 10.46, 12.89], [0.0, 10.48, 14.35], [0.0, 7.84, 14.32], [2.09, 5.22, 15.88], [0.0, 6.58, 16.53], [4.17, 9.11, 16.5], [2.09, 7.86, 17.44], [4.17, 7.88, 18.83], [0.01, 5.38, 18.71], [2.08, 10.46, 6.8], [4.17, 11.69, 7.73], [4.17, 14.46, 7.73], [2.08, 13.08, 8.23], [4.17, 13.08, 9.84], [0.01, 15.69, 9.93], [2.09, 13.08, 11.34], [0.0, 14.39, 12.13], [0.0, 11.77, 12.13], [2.09, 15.69, 12.89], [0.0, 15.69, 14.43], [0.0, 13.09, 14.38], [2.09, 10.47, 15.85], [0.0, 11.77, 16.57], [0.0, 14.32, 16.71], [2.09, 13.01, 17.58], [0.0, 12.83, 19.0], [0.01, 10.35, 18.64], [2.08, 15.69, 6.8], [4.17, 16.92, 7.73], [4.17, 19.69, 7.73], [2.08, 18.31, 8.23], [4.17, 18.31, 9.84], [0.01, 0.0, 9.93], [2.09, 18.31, 11.34], [0.0, 19.62, 12.13], [0.0, 17.0, 12.13], [2.09, 20.92, 12.89], [0.0, 0.0, 14.44], [0.01, 18.31, 14.44], [2.09, 15.68, 15.96], [0.0, 17.0, 16.72], [0.0, 19.6, 16.73], [2.09, 18.3, 17.63], [0.01, 18.27, 19.07], [0.01, 15.56, 18.88], [2.1, 13.74, 31.6], [0.01, 15.24, 31.56], [0.01, 13.74, 29.49], [2.1, 15.24, 29.52], [2.1, 13.74, 27.41], [0.01, 15.24, 27.4], [0.01, 13.74, 25.31], [2.1, 15.24, 25.31], [2.1, 13.76, 23.18], [0.01, 15.28, 23.27], [0.01, 13.86, 21.1], [2.1, 15.31, 21.24], [2.1, 16.73, 31.6], [0.01, 18.23, 31.56], [0.01, 16.73, 29.49], [2.1, 18.23, 29.52], [2.1, 16.73, 27.41], [0.01, 18.23, 27.4], [0.01, 16.74, 25.33], [2.1, 18.23, 25.33], [2.1, 16.77, 23.23], [0.01, 18.24, 23.25], [0.01, 16.78, 21.12], [2.1, 18.24, 21.0], [2.1, 19.72, 31.6], [0.01, 0.29, 31.56], [0.01, 19.72, 29.49], [2.1, 0.29, 29.52], [2.1, 19.72, 27.41], [0.01, 0.29, 27.4], [0.01, 19.72, 25.33], [2.1, 0.29, 25.31], [2.1, 19.7, 23.23], [0.01, 0.27, 23.27], [0.01, 19.7, 21.11], [2.1, 0.24, 21.24], [2.1, 1.79, 31.6], [0.01, 3.28, 31.56], [0.01, 1.79, 29.49], [2.1, 3.28, 29.52], [2.1, 1.79, 27.41], [0.01, 3.28, 27.4], [0.01, 1.78, 25.32], [2.1, 3.28, 25.31], [2.1, 1.78, 23.19], [0.01, 3.24, 23.23], [0.01, 1.7, 21.1], [2.1, 3.22, 20.98], [2.1, 4.78, 31.6], [0.01, 6.27, 31.56], [0.01, 4.78, 29.49], [2.1, 6.27, 29.52], [2.1, 4.78, 27.41], [0.01, 6.27, 27.4], [0.01, 4.77, 25.31], [2.1, 6.27, 25.29], [2.1, 4.73, 23.2], [0.01, 6.24, 23.23], [0.01, 4.68, 21.11], [2.1, 6.2, 21.14], [2.1, 7.77, 31.6], [0.01, 9.26, 31.56], [0.01, 7.77, 29.49], [2.1, 9.26, 29.52], [2.1, 7.77, 27.41], [0.01, 9.26, 27.4], [0.01, 7.77, 25.28], [2.1, 9.27, 25.28], [2.1, 7.77, 23.15], [0.01, 9.28, 23.19], [0.01, 7.72, 21.08], [2.1, 9.29, 21.08], [2.1, 10.76, 31.6], [0.01, 12.25, 31.56], [0.01, 10.75, 29.49], [2.1, 12.25, 29.52], [2.1, 10.75, 27.41], [0.01, 12.25, 27.4], [0.01, 10.76, 25.3], [2.1, 12.25, 25.3], [2.1, 10.78, 23.17], [0.01, 12.29, 23.21], [0.01, 10.85, 21.08], [2.1, 12.32, 20.97]], "relaxed_positions_A": [[2.08, 20.92, 6.8], [4.17, 1.23, 7.73], [4.17, 4.0, 7.73], [2.08, 2.61, 8.23], [4.17, 2.62, 9.84], [0.01, 5.23, 9.93], [2.09, 2.62, 11.34], [0.0, 3.92, 12.13], [0.0, 1.31, 12.13], [2.09, 5.23, 12.89], [0.0, 5.24, 14.4], [0.0, 2.63, 14.41], [2.09, 0.04, 15.96], [0.0, 1.4, 16.72], [0.0, 3.97, 16.66], [2.09, 2.7, 17.59], [0.0, 2.84, 19.08], [0.0, 0.08, 18.85], [2.08, 5.23, 6.8], [4.17, 6.46, 7.73], [4.17, 9.23, 7.73], [2.08, 7.85, 8.23], [4.17, 7.85, 9.84], [0.01, 10.46, 9.93], [2.09, 7.85, 11.34], [0.0, 9.15, 12.13], [0.0, 6.54, 12.13], [2.09, 10.46, 12.89], [0.0, 10.49, 14.34], [-0.0, 7.85, 14.32], [2.09, 5.27, 15.91], [0.0, 6.65, 16.6], [4.17, 9.15, 16.49], [2.09, 7.92, 17.48], [4.17, 8.05, 18.91], [0.0, 5.44, 18.75], [2.08, 10.46, 6.8], [4.17, 11.69, 7.73], [4.17, 14.46, 7.73], [2.08, 13.08, 8.23], [4.17, 13.08, 9.84], [0.01, 15.69, 9.93], [2.09, 13.08, 11.34], [0.0, 14.39, 12.13], [0.0, 11.77, 12.13], [2.09, 15.69, 12.89], [0.0, 15.72, 14.42], [0.0, 13.12, 14.34], [2.09, 10.51, 15.83], [0.0, 11.85, 16.51], [0.0, 14.36, 16.67], [2.09, 13.07, 17.53], [0.0, 12.91, 19.0], [0.0, 10.48, 18.55], [2.08, 15.69, 6.8], [4.17, 16.92, 7.73], [4.17, 19.69, 7.73], [2.08, 18.31, 8.23], [4.17, 18.31, 9.84], [0.01, 0.0, 9.93], [2.09, 18.31, 11.34], [0.0, 19.62, 12.13], [0.0, 17.0, 12.13], [2.09, 20.92, 12.89], [0.0, 0.02, 14.43], [0.0, 18.33, 14.43], [2.09, 15.72, 15.94], [0.0, 17.04, 16.69], [0.0, 19.63, 16.73], [2.09, 18.33, 17.59], [0.0, 18.26, 19.1], [0.0, 15.59, 18.81], [2.1, 13.66, 31.61], [0.01, 15.15, 31.58], [0.01, 13.66, 29.5], [2.1, 15.15, 29.54], [2.1, 13.66, 27.43], [0.01, 15.15, 27.42], [0.01, 13.65, 25.31], [2.1, 15.15, 25.3], [2.1, 13.65, 23.17], [0.01, 15.19, 23.3], [0.01, 13.83, 21.09], [2.1, 15.24, 21.23], [2.1, 16.65, 31.61], [0.01, 18.14, 31.58], [0.01, 16.65, 29.5], [2.1, 18.14, 29.54], [2.1, 16.65, 27.43], [0.01, 18.14, 27.42], [0.01, 16.66, 25.35], [2.1, 18.15, 25.33], [2.1, 16.7, 23.23], [0.01, 18.16, 23.25], [0.01, 16.7, 21.12], [2.1, 18.17, 20.99], [2.1, 19.64, 31.61], [0.01, 0.21, 31.58], [0.01, 19.64, 29.5], [2.1, 0.21, 29.54], [2.1, 19.64, 27.43], [0.01, 0.21, 27.42], [0.01, 19.63, 25.35], [2.1, 0.21, 25.31], [2.1, 19.62, 23.22], [0.01, 0.2, 23.3], [0.01, 19.66, 21.11], [2.1, 0.19, 21.24], [2.1, 1.7, 31.61], [0.01, 3.2, 31.58], [0.01, 1.7, 29.5], [2.1, 3.2, 29.54], [2.1, 1.7, 27.43], [0.01, 3.2, 27.42], [0.01, 1.7, 25.34], [2.1, 3.19, 25.33], [2.1, 1.71, 23.21], [0.01, 3.16, 23.24], [0.01, 1.62, 21.09], [2.1, 3.14, 20.98], [2.1, 4.69, 31.61], [0.01, 6.19, 31.58], [0.01, 4.69, 29.5], [2.1, 6.19, 29.54], [2.1, 4.69, 27.43], [0.01, 6.19, 27.42], [0.01, 4.68, 25.34], [2.1, 6.19, 25.31], [2.1, 4.63, 23.22], [0.01, 6.14, 23.28], [0.01, 4.61, 21.13], [2.1, 6.08, 21.21], [2.1, 7.68, 31.61], [0.01, 9.18, 31.58], [0.01, 7.68, 29.5], [2.1, 9.17, 29.54], [2.1, 7.68, 27.43], [0.01, 9.18, 27.42], [0.01, 7.69, 25.31], [2.1, 9.19, 25.28], [2.1, 7.68, 23.18], [0.01, 9.17, 23.16], [0.01, 7.5, 21.09], [2.1, 9.14, 21.04], [2.1, 10.67, 31.61], [0.01, 12.17, 31.58], [0.01, 10.67, 29.5], [2.1, 12.16, 29.54], [2.1, 10.67, 27.43], [0.01, 12.16, 27.42], [0.01, 10.67, 25.29], [2.1, 12.15, 25.29], [2.1, 10.68, 23.14], [0.01, 12.18, 23.16], [0.01, 10.69, 21.04], [2.1, 12.22, 20.95]], "largest_force_eV_per_A": 0.056}, "run_times": ["structure search with the learned potential PET-MAD and D3 (156 atoms): 154 s on 16 vCPUs (Intel Xeon).", "r²SCAN+rVV10 relaxation of a slab in our DFT code, 5 runs (72 to 156 atoms): 106 to 1,865 s each on 16 vCPUs (AMD EPYC, Intel Xeon).", "r²SCAN+rVV10 single point of a slab in our DFT code, 5 runs (72 to 156 atoms): 54 to 863 s each on 16 vCPUs (AMD EPYC, Intel Xeon)."]}